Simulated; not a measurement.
{"formula": "RhSnRuO6", "space_group": "P4_2nm", "property": "magnetic ground state among collinear orders", "method": {"name": "r²SCAN", "program": "dft", "known_error": "On oxides and halides that come out as metals without a U in our tests, it told rightly whether a magnet has a net moment or is an antiferromagnet in 25 of 44, and gave moments to 32 of 38 that have no magnetic order. Its competing phases and elements may have used any of our builds. Put on one zero, their energies agreed within 0.13 meV per atom in nine of ten, but about one magnetic run in fifty ended in another state."}, "notes": ["The moments are spins alone, and a site's is that within a sphere whose radius is about 0.4 of its atom's shortest bond. That holds only a third to three quarters of a 4d or 5d ion's spin.", "A label such as O1 counts that element's sites, in the structure's order.", "The values with spin–orbit coupling rest on a further run, with no atom moved and the spins started along c. All the others leave it out.", "The polarisation is averaged over about 0.1 eV.", "Without a U, r²SCAN can turn an insulating oxide or halide with moments into a metal.", "The magnetic orders were compared without spin–orbit coupling, which is strong on Ru, and can change which is lowest.", "r²SCAN can give a metal moments that are too large, or that the real one lacks, and can choose the wrong order."], "caution": "Some of these results are doubtful; see the notes after them.", "structure": {"cell": {"a": 4.584, "c": 9.454}, "sites": [["Rh", "2a", 0, 0, 0], ["Sn", "2a", 0, 0, 0.3317], ["Ru", "2a", 0, 0, 0.6638], ["O", "4c", 0.1858, 0.1858, 0.8308], ["O", "4c", 0.1954, 0.1954, 0.5028], ["O", "4c", 0.1999, 0.1999, 0.1625]], "relaxed_in": "r²SCAN", "starting_structure": "a calculated one from the Alexandria database"}, "values": {"magnetic_order": "ferrimagnetic", "kind_of_order_is_decided_in_this_method": true, "net_moment_μB_per_formula_unit": 1.05, "magnetisation_T": 0.12, "site_moments_μB": {"Rh": -0.27, "Ru": 0.88, "O1": 0.03, "O3": 0.04}, "spin_polarisation_at_fermi_level_percent": 56, "with_spin_orbit": {"sizes_of_spin_moments_μB": {"Rh": 0.27, "Ru": 0.86}, "net_spin_moment_μB_per_formula_unit": 1.01}, "without_it_on_the_same_k_points": {"sizes_of_spin_moments_μB": {"Rh": 0.27, "Ru": 0.87}, "net_spin_moment_μB_per_formula_unit": 1.01}, "list_of_orders": [{"order": "parallel spins on Ru with Rh opposed", "energy_meV_per_magnetic_atom": 0}, {"order": "spins opposed in all of the Rh–Ru pairs at 3.18 Å, 3/4 at 3.59 Å and half of the Ru–Ru pairs at 4.58 Å", "energy_meV_per_magnetic_atom": 33}, {"order": "spins opposed in all of the Ru–Ru pairs at 4.58 Å (0.1 μB on Rh and 0.7 μB on Ru)", "energy_meV_per_magnetic_atom": 35}]}, "ground_state": {"method": "r²SCAN", "program": "dft", "energy_above_hull_meV_per_atom": 73}, "notes_on_the_results": {"notes": ["By their coarse meshes of k-points, the list's energies can be several meV off.", "This is the lowest state found from 14 collinear starts. The list's distances and energies, per Ru, are from rougher runs with fewer k-points, on the structure relaxed from parallel spins. With the two compared states relaxed and with the full k-points, the best other state of short period whose large spins aren't parallel (spins opposed in none of the Rh–Ru pairs at 3.18 Å, all at 3.59 Å and none of Ru–Ru at 4.58 Å) lies 35 meV per Ru higher. An order that turns over less often, as with two layers up and two down, or unevenly, as with one spin in four, lies closer to parallel spins, at +29 meV per Ru with the full k-points, but isn't counted as the best other state. The list leaves out further states, from +37 up.", "The minority spin has a gap of 0.35 eV, with the Fermi level within 0.05 eV of its lower edge."]}}